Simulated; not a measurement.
{"formula": "La4Zn3Bi8", "space_group": "I-42m", "property": "relaxed structure and formation energy", "method": {"name": "r²SCAN+rVV10", "program": "our DFT code"}, "notes": ["A learned potential took the relaxation's first steps, and DFT finished it. No distortion of lower symmetry was looked for, except any that an order of spins or orbitals brings, so the crystal may be unstable against one.", "The values with spin–orbit coupling rest on a further run, with no atom moved. All the others leave it out. In our tests on six compounds, our DFT code and VASP differed by 0.01 eV per atom on average in the coupling's effect on the formation energy.", "The hull is built from a list of measured and predicted phases of these elements, in the same method. Most of those were relaxed by a learned potential and then loosely by DFT, which in a few left the potential's cell as it was.", "Without spin–orbit coupling, which lowers free atoms of Tl, Pb, Bi and Po, the cohesive energy is too high.", "The states at the Fermi level are averaged over about 0.1 eV.", "A label such as Zn1 counts that element's sites, in the structure's order.", "The formation energy is relative to double hcp La, hcp Zn and rhombohedral Bi.", "Our list of phases has no other structure of this formula, so none was compared."], "structure": {"cell": {"a": 6.5, "c": 20.651}, "sites": [["La", "8i", 0.246, 0.246, 0.1263], ["Zn", "2a", 0, 0, 0], ["Zn", "4c", 0, 0.5, 0], ["Bi", "4d", 0, 0.5, 0.25], ["Bi", "4e", 0, 0, 0.251], ["Bi", "8i", 0.2462, 0.2462, 0.4212]], "relaxed_in": "r²SCAN+rVV10", "before_relaxation": {"source": "a calculated one, made by putting other elements into a structure from the Materials Project or the Crystallography Open Database and relaxing it with the learned potential PET-OMat", "space_group": "I-42m", "cell": {"a": 6.621, "c": 20.337}, "sites": [["La", "8i", 0.2441, 0.2441, 0.1219], ["Zn", "2a", 0, 0, 0], ["Zn", "4c", 0, 0.5, 0], ["Bi", "4d", 0, 0.5, 0.25], ["Bi", "4e", 0, 0, 0.2514], ["Bi", "8i", 0.2451, 0.2451, 0.4181]]}}, "values": {"formation_energy_eV_per_atom": -0.709, "energy_above_hull_meV_per_atom": 21, "cohesive_energy_eV_per_atom": 3.53, "band_gap_eV": 0.0, "states_at_fermi_level_per_eV_per_atom": 0.26, "unenhanced_sommerfeld_coefficient_mJ_per_K2_per_mol_of_atoms": 0.62, "density_g_per_cm3": 9.23, "volume_Å3_per_atom": 29.08, "magnetic_order": "none", "formation_energy_with_spin_orbit_eV_per_atom": -0.69, "band_gap_with_spin_orbit_eV": 0.0, "states_at_fermi_level_with_spin_orbit_per_eV_per_atom": 0.29, "dimensions_of_bonding": 3, "is_polar": false, "nearest_neighbours_Å": {"Zn–Bi": 2.82, "Bi–Bi": 3.25, "La–Bi": 3.39}, "neighbours": {"La": "8 Bi at 3.39 to 3.45 Å and 3 Zn (1 at 3.45 and 2 at 3.48 Å)", "Zn1": "4 Bi at 2.84 Å, 4 Zn at 3.25 Å and 4 La at 3.45 Å", "Zn2": "4 Bi at 2.82 Å, 2 Zn at 3.25 Å and 4 La at 3.48 Å", "Bi1": "4 Bi at 3.25 Å and 4 La at 3.44 Å", "Bi2": "4 Bi at 3.25 Å and 4 La (2 at 3.43 and 2 at 3.45 Å)", "Bi3": "3 Zn (2 at 2.82 and 1 at 2.84 Å) and 4 La (2 at 3.39 and 2 at 3.40 Å)"}, "lowest_mixture_of_other_formulas": [{"formula": "La2ZnBi4", "space_group": "P-4m2", "share_of_atoms": 0.915, "formation_energy_eV_per_atom": -0.777, "structure_is_from": "the Materials Project"}, {"formula": "LaZn13", "space_group": "Fm-3c", "share_of_atoms": 0.075, "formation_energy_eV_per_atom": -0.25, "structure_is_from": "the Materials Project"}, {"formula": "Bi", "share_of_atoms": 0.011}], "energy_above_that_mixture_meV_per_atom": 21}, "notes_on_the_results": {"notes": ["No lower state came from starting with parallel spins.", "Its electrons could fill whole bands, but these overlap the next by at least 1.18 eV."], "on_the_method": {"known_error": "On compounds with a large volume per atom in our tests, it missed measured formation enthalpies by 0.06 eV per atom and volumes by 1.7% on average. Its competing phases and elements may have used any of our builds. Put on one zero, their energies agreed within 0.13 meV per atom in nine of ten, but about one magnetic run in fifty ended in another state."}}, "run_times": {"relaxation_and_ground_state": ["The learned potential PET-MAD, first guess at the structure, which DFT may not use (15 atoms): 10 s on 4 vCPUs (AMD EPYC).", "Our DFT code, r²SCAN+rVV10 single point, 2 runs (15 atoms): 14 s (72 k-points, light settings) and 22 s (32 k-points, spin-polarised) on 4 vCPUs (AMD EPYC).", "Our DFT code, r²SCAN+rVV10 single point, 3 runs (15 atoms): from 11 s (72 k-points, spin-polarised, light settings) to 14 s (243 k-points) on 16 vCPUs (AMD EPYC), summing to 37 s.", "Our DFT code, r²SCAN+rVV10 relaxation (15 atoms, 100 k-points, 5 steps): 13 s on 16 vCPUs (AMD EPYC).", "Our DFT code, r²SCAN+rVV10 single point with band energies (15 atoms, 100 k-points, bands at 60 k-points): 29 s on 16 vCPUs (AMD EPYC).", "Our DFT code, r²SCAN+rVV10 single point with density of states (15 atoms, 75 k-points, 600-point k-mesh for the density of states): 19 s on 16 vCPUs (AMD EPYC).", "Our DFT code, r²SCAN+rVV10+SOC single point with density of states (15 atoms, 75 k-points, 600-point k-mesh for the density of states): 64 s on 16 vCPUs (AMD EPYC).", "Together these used 46 vCPU-minutes."]}}